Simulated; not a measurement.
{"formula": "Sc3Au3Sb4", "space_group": "I-43d", "property": "relaxed structure and formation energy", "method": {"name": "r²SCAN", "program": "our DFT code", "known_error": "On compounds other than oxides and halides in our tests, it missed measured formation enthalpies by 0.06 eV per atom and volumes by 1.6% on average. Its competing phases and elements may have used any of our builds. Put on one zero, their energies agreed within 0.13 meV per atom in nine of ten, but about one magnetic run in fifty ended in another state."}, "notes": ["A learned potential took the relaxation's first steps, and DFT finished it. No distortion of lower symmetry was looked for, except any that an order of spins or orbitals brings, so the crystal may be unstable against one.", "The values with spin–orbit coupling rest on a further run, with no atom moved. All the others leave it out. In our tests on six compounds, our DFT code and VASP differed by 0.01 eV per atom on average in the coupling's effect on the formation energy.", "The hull is built from a list of measured and predicted phases of these elements, in the same method. Most of those were relaxed by a learned potential and then loosely by DFT, which in a few left the potential's cell as it was.", "In our tests the cohesive energies of 22 transition metals missed by 0.4 eV per atom on average, and a compound carries its elements' errors in proportion.", "The formation energy is relative to hcp Sc (ferromagnetic in r²SCAN, unlike the real metal; the moments lower that metal by about 40 meV per Sc atom), fcc Au and rhombohedral Sb.", "Our list of phases has no other structure of this formula, so none was compared."], "caution": "Some of these results are doubtful; see the notes after them.", "structure": {"cell": {"a": 9.635}, "sites": [["Sc", "12a", 0.375, 0, 0.25], ["Au", "12b", 0.875, 0, 0.25], ["Sb", "16c", 0.0914, 0.0914, 0.0914]], "relaxed_in": "r²SCAN", "before_relaxation": {"source": "a calculated one from the Alexandria database", "space_group": "I-43d", "cell": {"a": 9.683}, "sites": [["Sc", "12a", 0.375, 0, 0.25], ["Au", "12b", 0.875, 0, 0.25], ["Sb", "16c", 0.0945, 0.0945, 0.0945]]}}, "values": {"formation_energy_eV_per_atom": -0.682, "energy_above_hull_meV_per_atom": 47, "cohesive_energy_eV_per_atom": 3.94, "band_gap_eV": 0.63, "gap_is_direct": false, "least_direct_gap_eV": 0.82, "density_g_per_cm3": 9.01, "volume_Å3_per_atom": 22.36, "magnetic_order": "none", "formation_energy_with_spin_orbit_eV_per_atom": -0.702, "band_gap_with_spin_orbit_eV": 0.59, "least_direct_gap_with_spin_orbit_eV": 0.72, "dimensions_of_bonding": 3, "is_polar": false, "nearest_neighbours_Å": {"Au–Sb": 2.73, "Sc–Au": 2.95}, "neighbours": {"Sc": "4 Au at 2.95 Å and 8 Sb (4 at 3.25 and 4 at 3.42 Å)", "Au": "4 Sb at 2.73 Å and 4 Sc at 2.95 Å", "Sb": "3 Au at 2.73 Å and 6 Sc (3 at 3.25 and 3 at 3.42 Å)"}, "shortest_distances_of_other_pairs_Å": {"Sb–Sb": 3.53}, "lowest_mixture_of_other_formulas": [{"formula": "ScAu2", "space_group": "I4/mmm", "share_of_atoms": 0.45, "formation_energy_eV_per_atom": -0.874, "structure_is_from": "the Materials Project"}, {"formula": "ScSb", "space_group": "Fm-3m", "share_of_atoms": 0.3, "formation_energy_eV_per_atom": -1.121, "structure_is_from": "the Materials Project"}, {"formula": "Sb", "share_of_atoms": 0.25}], "energy_above_that_mixture_meV_per_atom": 47}, "notes_on_the_results": {"notes": ["With a gap as narrow as this crystal's, r²SCAN can put the wrong valley lowest, as it does in Ge.", "The relaxed crystal is itself among the listed phases, one built by analogy with a form of Lu₃Au₃Sb₄.", "No moments survive from a start with parallel spins.", "The band gap is indirect, from a point near k = (0.3, 0.3, 0) to Γ. At their nearest, the two edges' k-points lie 0.27 Å⁻¹ apart. The least direct gap lies at a point near k = (0.1, 0, 0). Here k is in the reciprocal axes of the conventional cell.", "Without spin–orbit coupling, a narrow gap in r²SCAN of a compound of Sb, Te, Hg or Tl can be too wide as well as too narrow."]}, "run_times": {"relaxation_and_ground_state": ["The learned potential PET-MAD, first guess at the structure, which DFT may not use (20 atoms): 11 s on 4 vCPUs (Intel Xeon).", "Our DFT code, r²SCAN single point, 4 runs (20 atoms): from 15 s (3×3×3 k-mesh) to 29 s (128 k-points) on 4 vCPUs (AMD EPYC), summing to 92 s.", "Our DFT code, r²SCAN relaxation (20 atoms, 4×4×4 k-mesh, 4 steps): 11 s on 16 vCPUs (AMD EPYC).", "Our DFT code, r²SCAN single point with band energies (20 atoms, 4×4×4 k-mesh, bands at 33 k-points): 20 s on 16 vCPUs (AMD EPYC).", "Our DFT code, r²SCAN single point with band energies (20 atoms, 4×4×4 k-mesh, bands at 11 k-points): 53 s on 4 vCPUs (AMD EPYC).", "Our DFT code, r²SCAN+SOC single point with band energies (20 atoms, 3×3×3 k-mesh, bands at 9 k-points): 24 s on 16 vCPUs (AMD EPYC).", "Together these used 25 vCPU-minutes."]}}